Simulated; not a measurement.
{"formula": "Ni9IrGe2", "space_group": "P4/mmm", "property": "Mössbauer parameters", "of": {"nucleus": "193Ir"}, "method": {"name": "r²SCAN", "program": "dft", "known_error": "These runs use the DFT code's usual PAW data, as the ground state did."}, "notes": ["The hyperfine field rests on the calculated magnetic order, leaves out its orbital and dipolar parts, which can be as large, and isn't given as a value. It has hardly been tested at this nucleus, and may be several times off.", "Spin–orbit coupling is left out, which can move the gradients at and beside Ir. In our tests it moved some heavy elements' by next to nothing, and Bi's in Bi₂Se₃ by over half.", "The gradients are those of the magnetic state, whose order, uneven filling of the orbitals or slight distortion can give a site a gradient or an asymmetry that the structure's symmetry forbids.", "The remaining notes are on the crystal's structure and ground state.", "The magnetic orders were compared without spin–orbit coupling, which is strong on Ir, and can change which is lowest.", "r²SCAN can give a metal moments that are too large, or that the real one lacks, and can choose the wrong order."], "values": {"sites": {"Ir": {"isomer_shift_mm_per_s": 0.94, "quadrupole_splitting_mm_per_s": -0.78, "Vzz_1e21_V_per_m2": -5.06, "asymmetry": 0, "Vzz_axis": "along c", "contact_hyperfine_field_T": null}}}, "structure": {"cell": {"a": 3.562, "c": 10.648}, "sites": [["Ni", "1a", 0, 0, 0], ["Ni", "2e", 0, 0.5, 0.5], ["Ni", "2g", 0, 0, 0.3355], ["Ni", "4i", 0, 0.5, 0.1698], ["Ir", "1c", 0.5, 0.5, 0], ["Ge", "2h", 0.5, 0.5, 0.3361]], "relaxed_in": "r²SCAN", "starting_structure": "a calculated one from the Alexandria database"}, "ground_state": {"method": "r²SCAN", "program": "dft", "energy_above_hull_meV_per_atom": 43, "magnetic_order": "ferromagnetic"}, "notes_on_the_results": {"notes": ["The parameters are for atoms at rest. Velocities are for the γ ray of 73 keV. The splitting has the sign of eQVzz, for the ground level's tabulated quadrupole moment Q of +751 mb (Stone, IAEA, INDC(NDS)-0833, 2021).", "At Ir the calculation gives a contact hyperfine field of −21.5 T, counted as positive along the crystal's net spin moment.", "By Löwdin's projections in the DFT code, Ir's d orbitals hold 8.07 electrons, and dxy + dx²−y² − (dxz + dyz)/2 − dz² is −0.07, with z along the axis of Vzz. These counts move charge from anions to cations, so they compare only between sites with like neighbours, and to about 0.03 electron. A positive imbalance makes Vzz more positive, but uneven p orbitals, which aren't counted, often outweigh it.", "The isomer shift is against Ir metal, from the density at the nucleus by a straight line that is fitted to the measured shifts of 7 sites. So few sites make the known error itself unsure, and five of them are complex ions, which we calculated in salts of our own choice."]}, "run_times": {"this_property": ["r²SCAN single point with electric field gradients (12 atoms, 1,296 k-points, spin-polarised): 5.0 min on 4 vCPUs (Intel Xeon).", "r²SCAN single point with electric field gradients on a coarser k-mesh as a check (12 atoms, 726 k-points, spin-polarised): 3.8 min on 4 vCPUs (Intel Xeon).", "r²SCAN single point (12 atoms, 784 k-points, spin-polarised): 1.7 min on 16 vCPUs (Intel Xeon).", "Together these used 63 vCPU-minutes."]}}